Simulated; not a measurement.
{"material": "P6/mmm YSi₂(10-11) on P6₃/mmc Dy(0001)", "family": "joints between two conductors", "design": {"substrate": "Dy", "film": "YSi2 P6/mmm", "fit": 1}, "method": "One abrupt interface between two stoichiometric slabs in vacuum, at 0 K, with the film strained to the substrate. Each crystal was relaxed beforehand in r²SCAN+rVV10 in VASP. The learned potential PET-MAD ranked its faces and endings, and with D3 chose the arrangement, and but for a ferromagnet set the film's thinning and inner displacements and each slab's far face, which DFT holds as they are. r²SCAN+rVV10 in our DFT code (PAW, 480 eV, dipole correction) relaxed up to 6 Å on each side of the interface, and the same atoms of each slab alone, for up to three pairs of endings. The values are those of the pair with the highest work of separation less what its two cuts cost in the potential.", "check_against_measurements": {"summary": "The works were compared with published values for 30 pairs. The 6 pairs of solid elements, whose values rest on estimated surface energies, were 0.27 J/m² off (root mean square), but the 24 of a metal on a carbide, nitride or boride, mostly measured as liquid drops and then raised by 28% (the median by which the solid metals' calculated surface energies exceed their liquids' measured surface tensions), were 1.3 J/m² too high on average, and their differences hardly beat predicting none (1.15 against 1.26 J/m²). The work functions of 41 faces, nearly all of elements, were 0.31 eV off, and 0.11 eV too low on average. Works between other compounds, and the distance, are unchecked. About a fifth of the library was added after this comparison: most of its magnets, ordered alloys and semimetals, every crystal of over 24 atoms, and those with Pr, Nd or a noble gas.", "properties": {"work of separation": {"bar": "missed, with an error in a change of 1.18 J/m², against a bar of 0.45 and 1.44 for predicting no change", "least_change_taken_as_resolved": "1.45 J/m²"}, "contact potential": {"bar": "missed, with an error in a change of 0.41 eV, against a bar of 0.30 and 0.82 for predicting no change", "least_change_taken_as_resolved": "0.45 eV"}}}, "known_limit": "Where our DFT code holds a lanthanide's 4f shell in the core, it uses pslibrary's PAW files with an added f projector. That projector was set by agreement with VASP, so a repeat in VASP isn't wholly independent.", "warnings": ["The 4f electrons of Dy are held in the core, as for a trivalent atom.", "Nothing tests whether the two crystals would react, or whether this interface could be grown. Other faces, endings or oxygen contents can give very different values."], "caution": "Some of these results are doubtful; see the notes after them.", "substrate": {"formula": "Dy", "space_group": "P6_3/mmc", "lattice_lengths_A": [3.62, 3.62, 5.563], "face": "(0001)", "cells_in_the_ending": 1, "outer_planes_before_relaxing": "Dy, Dy at 2.8 Å", "bare_work_function_eV": 3.35}, "film": {"formula": "YSi2", "space_group": "P6/mmm", "lattice_lengths_A": [4.067, 4.067, 3.975], "face": "(10-11)", "cells_in_the_ending": 1, "outer_planes_before_relaxing": "Si, Y at 0.4 Å, Si at 0.9 Å, Si at 2.6 Å", "bare_work_function_eV": 4.1}, "fit": "6 cells of YSi₂(10-11) on 12 of Dy(0001), with [10-1-2] along [1-210], in 136.2 Å² and 150 atoms; the film is strained by +2.8% and +2.2% in the plane and −1.7% along its normal", "values": {"work_of_separation_J_per_m2": 2.33, "shortest_distance_across_A": 2.84, "contact_potential_eV": 0.75}, "standard_errors": {}, "definitions": {"work_of_separation_J_per_m2": "The energy to part the interface into two relaxed slabs, with the film still strained.", "shortest_distance_across_A": "The shortest distance between an atom of the substrate and one of the film.", "contact_potential_eV": "The film's work function less the substrate's, on the bare faces that join."}, "search": ["the learned potential PET-MAD, with D3's dispersion, relaxed 32 placings, and has a work of separation of 2.33 J/m² for this one", "Dy ends, before relaxing and in one cell of its face, in Dy, Dy at 2.8 Å", "YSi₂ ends, before relaxing and in one cell of its face, in Si, Y at 0.4 Å, Si at 0.9 Å, Si at 2.6 Å", "the potential has no spin, and was given Y in place of Dy"], "other_endings": [], "bonding": "shortest distance across 2.84 Å (Si–Dy, the film's atom first); contacts within 1.17 times their covalent radii and 0.7 Å of both atoms' shortest: Si–Dy 19.1 per nm² at 2.84–3.24 Å, Y–Dy 2.9 per nm² at 3.24–3.45 Å", "structure": {"cell_A": [[-5.43, -9.405, 0.0], [10.86, -6.27, 0.0], [0.0, 0.0, 38.4]], "symbols": "Dy Dy Dy Dy Dy Dy Dy Dy Dy Dy Dy Dy Dy Dy Dy Dy Dy Dy Dy Dy Dy Dy Dy Dy Dy Dy Dy Dy Dy Dy Dy Dy Dy Dy Dy Dy Dy Dy Dy Dy Dy Dy Dy Dy Dy Dy Dy Dy Dy Dy Dy Dy Dy Dy Dy Dy Dy Dy Dy Dy Si Y Si Si Y Si Si Y Si Si Y Si Si Y Si Si Y Si Si Y Si Si Y Si Si Y Si Si Y Si Si Y Si Si Y Si Si Y Si Si Y Si Si Y Si Si Y Si Si Y Si Si Y Si Si Y Si Si Y Si Si Y Si Si Y Si Si Y Si Si Y Si Si Y Si Si Y Si Si Y Si Si Y Si Si Y Si Si Y Si", "substrate_atoms": 60, "positions_from_the_learned_potential_A": [[0.0, -8.37, 6.69], [-1.81, -7.32, 9.43], [0.0, -8.36, 12.29], [-1.81, -7.28, 15.04], [-0.04, -8.31, 17.73], [-1.81, -5.24, 6.69], [7.24, -10.45, 9.43], [-1.81, -5.22, 12.29], [7.21, -10.53, 15.2], [-1.62, -5.21, 18.03], [5.43, -11.51, 6.69], [3.62, -10.45, 9.43], [5.43, -11.49, 12.29], [3.59, -10.41, 15.25], [5.14, -11.47, 18.38], [3.62, -8.37, 6.69], [1.81, -7.32, 9.43], [3.62, -8.36, 12.29], [1.86, -7.26, 15.13], [3.1, -8.34, 18.31], [1.81, -5.24, 6.69], [0.0, -4.18, 9.43], [1.81, -5.22, 12.29], [0.03, -4.19, 15.08], [1.85, -5.02, 18.05], [0.0, -2.1, 6.69], [9.05, -7.32, 9.43], [0.0, -2.09, 12.29], [9.0, -7.34, 15.14], [0.03, -2.13, 17.76], [7.24, -8.37, 6.69], [5.43, -7.32, 9.43], [7.24, -8.36, 12.29], [5.38, -7.35, 15.26], [7.2, -8.57, 18.03], [5.43, -5.24, 6.69], [3.62, -4.18, 9.43], [5.43, -5.22, 12.29], [3.72, -4.14, 15.23], [5.55, -5.45, 18.39], [3.62, -2.1, 6.69], [1.81, -1.05, 9.43], [-1.81, -11.49, 12.29], [-3.58, -10.4, 15.11], [-1.84, -11.29, 18.03], [-3.62, -8.37, 6.69], [5.43, -13.59, 9.43], [-3.62, -8.36, 12.29], [5.37, -13.59, 15.24], [-3.46, -8.19, 18.02], [9.05, -5.24, 6.69], [7.24, -4.18, 9.43], [3.62, -14.63, 12.29], [7.28, -4.27, 15.24], [9.3, -5.65, 18.29], [1.81, -11.51, 6.69], [0.0, -10.45, 9.43], [1.81, -11.49, 12.29], [0.01, -10.45, 15.06], [1.61, -11.64, 18.0], [1.33, -5.0, 31.71], [4.24, -4.12, 31.06], [2.68, -6.83, 30.94], [2.89, -2.3, 29.01], [1.31, -5.03, 28.59], [4.3, -4.03, 28.18], [3.49, -5.44, 26.45], [2.84, -2.38, 26.03], [1.29, -5.07, 25.6], [0.5, -6.5, 23.86], [3.4, -5.5, 23.45], [2.68, -2.53, 22.95], [2.15, -3.91, 20.99], [1.27, -0.81, 20.9], [3.37, -5.93, 20.32], [0.42, -10.75, 31.71], [3.34, -9.87, 31.06], [1.78, -12.57, 30.94], [1.98, -8.05, 29.01], [0.4, -10.78, 28.59], [3.4, -9.78, 28.18], [2.58, -11.19, 26.45], [1.93, -8.13, 26.03], [0.38, -10.82, 25.6], [-0.54, -12.11, 23.87], [2.66, -11.16, 23.48], [1.88, -8.27, 22.91], [0.87, -9.55, 20.18], [0.46, -6.64, 20.92], [2.91, -10.92, 20.44], [4.95, -7.09, 31.71], [7.86, -6.21, 31.06], [6.3, -8.92, 30.94], [6.51, -4.39, 29.01], [4.93, -7.12, 28.59], [7.92, -6.12, 28.18], [7.11, -7.53, 26.45], [6.46, -4.47, 26.03], [4.91, -7.16, 25.6], [4.06, -8.53, 23.91], [7.09, -7.44, 23.48], [6.39, -4.38, 23.16], [5.53, -5.68, 21.38], [-0.44, -12.14, 21.01], [7.17, -7.11, 20.45], [4.04, -12.84, 31.71], [6.96, -11.96, 31.06], [5.4, -14.66, 30.94], [5.6, -10.14, 29.01], [4.02, -12.87, 28.59], [7.02, -11.87, 28.18], [6.2, -13.28, 26.45], [5.55, -10.22, 26.03], [4.0, -12.91, 25.6], [3.25, -14.33, 23.91], [6.19, -13.39, 23.44], [5.66, -10.24, 23.16], [4.97, -11.64, 21.37], [4.56, -8.52, 21.14], [5.8, -13.65, 20.26], [8.57, -9.18, 31.71], [0.62, -2.03, 31.06], [-0.94, -4.74, 30.94], [10.13, -6.48, 29.01], [8.55, -9.21, 28.59], [0.68, -1.94, 28.18], [-0.13, -3.35, 26.45], [10.08, -6.56, 26.03], [8.53, -9.25, 25.6], [7.87, -10.69, 23.87], [-0.17, -3.42, 23.32], [9.98, -6.69, 22.88], [9.39, -8.18, 20.25], [2.98, -13.88, 21.12], [-0.1, -3.88, 20.15], [-3.2, -8.66, 31.71], [-0.28, -7.78, 31.06], [-1.84, -10.48, 30.94], [-1.64, -5.96, 29.01], [-3.22, -8.69, 28.59], [-0.22, -7.69, 28.18], [-1.04, -9.1, 26.45], [-1.69, -6.04, 26.03], [-3.24, -8.73, 25.6], [-4.09, -10.12, 23.85], [-1.1, -9.16, 23.33], [-1.75, -6.25, 22.94], [-2.69, -7.37, 20.96], [7.78, -10.6, 21.0], [-1.5, -9.3, 20.15]], "relaxed_positions_A": [[0.0, -8.37, 6.69], [-1.81, -7.32, 9.43], [0.0, -8.36, 12.29], [-1.84, -7.26, 14.98], [-0.03, -8.23, 17.55], [-1.81, -5.24, 6.69], [7.24, -10.45, 9.43], [-1.81, -5.22, 12.29], [7.23, -10.52, 15.13], [-1.61, -5.18, 17.94], [5.43, -11.51, 6.69], [3.62, -10.45, 9.43], [5.43, -11.49, 12.29], [3.6, -10.41, 15.17], [5.12, -11.46, 18.32], [3.62, -8.37, 6.69], [1.81, -7.32, 9.43], [3.62, -8.36, 12.29], [1.87, -7.23, 15.01], [3.15, -8.27, 18.1], [1.81, -5.24, 6.69], [0.0, -4.18, 9.43], [1.81, -5.22, 12.29], [0.02, -4.2, 15.05], [1.87, -4.96, 17.99], [0.0, -2.1, 6.69], [9.05, -7.32, 9.43], [0.0, -2.09, 12.29], [8.99, -7.33, 15.04], [0.03, -2.11, 17.61], [7.24, -8.37, 6.69], [5.43, -7.32, 9.43], [7.24, -8.36, 12.29], [5.36, -7.34, 15.18], [7.19, -8.52, 17.87], [5.43, -5.24, 6.69], [3.62, -4.18, 9.43], [5.43, -5.22, 12.29], [3.74, -4.12, 15.16], [5.59, -5.45, 18.35], [3.62, -2.1, 6.69], [1.81, -1.05, 9.43], [-1.81, -11.49, 12.29], [-3.56, -10.4, 15.02], [-1.8, -11.26, 17.91], [-3.62, -8.37, 6.69], [5.43, -13.59, 9.43], [-3.62, -8.36, 12.29], [5.39, -13.6, 15.18], [-3.43, -8.17, 17.94], [9.05, -5.24, 6.69], [7.24, -4.18, 9.43], [3.62, -14.63, 12.29], [7.3, -4.28, 15.14], [9.36, -5.56, 18.1], [1.81, -11.51, 6.69], [0.0, -10.45, 9.43], [1.81, -11.49, 12.29], [0.01, -10.45, 14.99], [1.61, -11.64, 17.84], [1.27, -5.07, 31.67], [4.18, -4.2, 31.02], [2.63, -6.9, 30.89], [2.83, -2.38, 28.97], [1.25, -5.11, 28.55], [4.24, -4.11, 28.14], [3.43, -5.51, 26.41], [2.78, -2.46, 25.99], [1.23, -5.15, 25.56], [0.48, -6.52, 23.78], [3.39, -5.5, 23.4], [2.64, -2.53, 22.88], [2.13, -3.86, 20.89], [1.26, -0.8, 20.83], [3.38, -5.88, 20.27], [0.36, -10.82, 31.67], [3.28, -9.94, 31.02], [1.72, -12.65, 30.89], [1.92, -8.13, 28.97], [0.35, -10.86, 28.55], [3.34, -9.86, 28.14], [2.53, -11.26, 26.41], [1.88, -8.21, 25.99], [0.33, -10.89, 25.56], [-0.57, -12.12, 23.76], [2.62, -11.24, 23.47], [1.81, -8.32, 22.88], [0.97, -9.5, 19.89], [0.48, -6.64, 20.85], [2.74, -11.06, 20.42], [4.89, -7.16, 31.67], [7.8, -6.29, 31.02], [6.25, -8.99, 30.89], [6.45, -4.47, 28.97], [4.87, -7.2, 28.55], [7.86, -6.2, 28.14], [7.05, -7.6, 26.41], [6.4, -4.55, 25.99], [4.85, -7.24, 25.56], [4.0, -8.55, 23.85], [7.04, -7.52, 23.47], [6.39, -4.42, 23.12], [5.57, -5.7, 21.29], [-0.4, -12.15, 20.94], [7.11, -7.32, 20.45], [3.98, -12.91, 31.67], [6.9, -12.03, 31.02], [5.34, -14.74, 30.89], [5.54, -10.22, 28.97], [3.97, -12.94, 28.55], [6.96, -11.95, 28.14], [6.15, -13.35, 26.41], [5.5, -10.3, 25.99], [3.95, -12.98, 25.56], [3.25, -14.39, 23.84], [6.19, -13.38, 23.38], [5.62, -10.26, 23.1], [4.93, -11.6, 21.26], [4.42, -8.55, 21.07], [5.84, -13.6, 20.21], [8.51, -9.25, 31.67], [0.56, -2.11, 31.02], [-0.99, -4.81, 30.89], [10.07, -6.56, 28.97], [8.49, -9.29, 28.55], [0.62, -2.02, 28.14], [-0.19, -3.42, 26.41], [10.02, -6.64, 25.99], [8.47, -9.33, 25.56], [7.86, -10.72, 23.76], [-0.15, -3.49, 23.35], [9.95, -6.77, 22.83], [9.38, -8.04, 20.01], [3.01, -14.01, 21.06], [-0.14, -3.81, 20.08], [-3.26, -8.73, 31.67], [-0.34, -7.85, 31.02], [-1.9, -10.56, 30.89], [-1.7, -6.04, 28.97], [-3.27, -8.77, 28.55], [-0.28, -7.77, 28.14], [-1.09, -9.17, 26.41], [-1.74, -6.12, 25.99], [-3.29, -8.8, 25.56], [-4.13, -10.13, 23.77], [-1.17, -9.17, 23.37], [-1.74, -6.28, 22.87], [-2.63, -7.35, 20.83], [7.77, -10.55, 20.93], [-1.43, -9.31, 20.07]], "largest_force_eV_per_A": 0.039}, "notes_on_the_results": {"warnings": ["The interface has rearranged, moving an atom of Si in YSi₂ by 1.4 Å. The work includes that, and another search could end elsewhere."]}, "run_times": ["structure search with the learned potential PET-MAD and D3 (150 atoms): 187 s on 16 vCPUs (AMD EPYC).", "r²SCAN+rVV10 relaxation of a slab in our DFT code, 3 runs (60 to 150 atoms): 84 to 426 s each on 16 vCPUs (AMD EPYC, Intel Xeon).", "r²SCAN+rVV10 single point of a slab in our DFT code (150 atoms): 296 s on 60 vCPUs (AMD EPYC).", "r²SCAN+rVV10 single point of a slab in our DFT code, 2 runs (60 to 90 atoms): 68 to 253 s each on 16 vCPUs (AMD EPYC, Intel Xeon)."]}